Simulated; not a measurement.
{"formula": "LiAgUTe3", "space_group": "Cmcm", "property": "magnetic ground state among collinear orders", "method": {"name": "r²SCAN+rVV10", "program": "dft", "known_error": "On compounds of Ce, Yb and the actinides in our tests, it told rightly whether a magnet has a net moment or is an antiferromagnet in 29 of 41, and gave moments to 30 of 43 that have no magnetic order. Its competing phases and elements may have used any of our builds. Put on one zero, their energies agreed within 0.13 meV per atom in nine of ten, but about one magnetic run in fifty ended in another state."}, "notes": ["The moments are spins alone, and a site's is that within a sphere whose radius is about 0.4 of its atom's shortest bond.", "A label such as Te1 counts that element's sites, in the structure's order.", "The values with spin–orbit coupling rest on a further run, with no atom moved and the spins started along c. All the others leave it out. A small change in an actinide's spin doesn't show that the coupling matters little.", "A partly filled 5f shell has several states in r²SCAN, and a calculation can end in one that is up to 0.1 eV per atom above the lowest, with another gap and another ranking of the magnetic orders.", "The moments on uranium are the spins alone, without the orbital moment, which opposes the spin and is usually as large or larger. The real moments on uranium, and their order, may be quite different, or they may vanish."], "caution": "Some of these results are doubtful; see the notes after them.", "structure": {"cell": {"a": 4.275, "b": 14.579, "c": 11.294}, "sites": [["Li", "4c", 0, 0.187, 0.25], ["Ag", "4c", 0, 0.5251, 0.25], ["U", "4a", 0, 0, 0], ["Te", "4c", 0, 0.9054, 0.25], ["Te", "8f", 0, 0.3549, 0.5625]], "relaxed_in": "r²SCAN+rVV10", "starting_structure": "a calculated one from the Open Quantum Materials Database"}, "values": {"magnetic_order": "antiferromagnetic", "kind_of_order_is_decided_in_this_method": true, "net_moment_μB_per_formula_unit": 0.0, "site_moments_μB": {"U": [2.21, -2.21], "Te1": [0.07, -0.07]}, "with_spin_orbit": {"sizes_of_spin_moments_μB": {"U": 2.06}}, "without_it_on_the_same_k_points": {"sizes_of_spin_moments_μB": {"U": 2.21}}, "list_of_orders": [{"order": "the ground state's order (spins opposed in all of the U–U pairs at 4.27 Å, none at 5.64 Å and half at 7.61 Å)", "energy_meV_per_magnetic_atom": -9.1}, {"order": "spins opposed in all of the U–U pairs at 4.27 Å, half at 5.64 Å and half at 7.61 Å", "energy_meV_per_magnetic_atom": -7.0}, {"order": "spins opposed in all of the U–U pairs at 4.27 Å, all at 5.64 Å and half at 7.61 Å", "energy_meV_per_magnetic_atom": -5.1}, {"order": "spins opposed in none of the U–U pairs at 4.27 Å, none at 5.64 Å and all at 7.61 Å", "energy_meV_per_magnetic_atom": -2.4}, {"order": "parallel spins", "energy_meV_per_magnetic_atom": 0}]}, "ground_state": {"method": "r²SCAN+rVV10", "program": "dft", "energy_above_hull_meV_per_atom": 66}, "notes_on_the_results": {"notes": ["By their coarse meshes of k-points, the list's energies can be several meV off.", "Spins are opposed in all of the U–U pairs at 4.28 Å and in none at 5.65 Å. The spins form alternating (110) layers, 4.1 Å apart.", "This is the lowest state found from ten collinear starts. The list's distances and energies, per U, are from rougher runs with fewer k-points, on the structure relaxed from parallel spins. With the two compared states relaxed and with the full k-points, this state lies 8.9 meV per U below parallel spins. The list leaves out further states, from −1.3 up.", "The ground state's band edges weren't searched for again with spin–orbit coupling, so its gap with that may be too wide.", "In r²SCAN+rVV10, a gap as narrow as this crystal's is often half the real one, or less."]}}